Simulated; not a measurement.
{"formula": "La2MnPd3Sn4", "space_group": "P-4m2", "property": "magnetic moments under pressure", "method": {"name": "r²SCAN, from cells of slightly less and more volume with the shape and atoms relaxed, at 0 K", "program": "dft", "known_error": "In our tests of r²SCAN on three strongly magnetic metals, the net moment's fall with pressure was within 12% of the measured one in two of them, but three times too small in YFe₂, and in 29 crystals whose d ln m/d ln V was 1 or more, another meta-GGA found no magnetic order in half, and typically differed by a factor of two in the rest."}, "notes": ["The values leave out spin–orbit coupling.", "The remaining notes are on the crystal's structure and ground state.", "r²SCAN can give a metal moments that are too large, or that the real one lacks, and can choose the wrong order."], "structure": {"cell": {"a": 4.532, "c": 11.19}, "sites": [["La", "2g", 0, 0.5, 0.2479], ["Mn", "1a", 0, 0, 0], ["Pd", "1b", 0.5, 0.5, 0], ["Pd", "2g", 0, 0.5, 0.6294], ["Sn", "1c", 0.5, 0.5, 0.5], ["Sn", "1d", 0, 0, 0.5], ["Sn", "2g", 0, 0.5, 0.8651]], "relaxed_in": "r²SCAN", "starting_structure": "a calculated one from the Alexandria database"}, "values": {"log_moment_slope_with_log_volume": 0.29, "hydrostatic_bulk_modulus_GPa": 90.7}, "ground_state": {"method": "r²SCAN", "program": "dft", "energy_above_hull_meV_per_atom": 11, "magnetic_order": "antiferromagnetic"}, "notes_on_the_results": {"notes": ["With 2% less and more volume (steps of 0.02 in ln V), and the shape and atoms relaxed, in the same magnetic order, the pressure changes by +1.90 and −1.73 GPa, which is a bulk modulus of 90.7 GPa. Each 1% of volume changes a by 0.38% and c by 0.24%.", "The integral of the spin density's size, which is 0.50 μB per atom, changes by −0.58% when squeezed and by +0.56% when stretched, so d ln m/d ln V is 0.29."]}, "run_times": {"this_property": ["r²SCAN relaxation in a fixed cell, 5 runs (20 atoms, 256 k-points, spin-polarised): from 79 s (1 step) to 4.1 min (4 steps) on 16 vCPUs (Intel Xeon), summing to 14 min."]}}